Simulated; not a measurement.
{"formula": "CsAuBr6", "space_group": "P-1", "property": "refractive index and optical absorption", "method": {"name": "r²SCAN+rVV10 by independent particles, moved to HSE06's gap, without excitons, local fields, phonons or spin–orbit coupling", "program": "dft", "known_error": "In our tests on 54 crystals with direct gaps over 1.2 eV, it missed the refractive index measured below the gap by 3% on average, while Abbe numbers were about a quarter too high, and absorption near the edge was often only half the measured."}, "notes": ["Local fields, which are strong in a molecule or a molecular ion, would lower the index most along its bonds, and can halve the birefringence. If p, d or f levels of Au form a band edge, spin–orbit coupling mixes them, which can brighten a weak or forbidden transition, though not one that parity forbids, and can shrink the spread between polarisations.", "The onsets share the error of HSE06's gap. In our one test on a compound with trivalent Cu, Ag or Au, the mixed-valent AgO, HSE06's gap was a few tenths of an eV narrower than the measured one, though it often overstates other metals' gaps between d levels.", "Coordinates of k are in the reciprocal axes of the conventional cell.", "The remaining notes are on the crystal's structure and ground state.", "In our tests on compounds of Rh, Ir, Pd, Pt or Au with oxygen or a halogen, the gap in r²SCAN+rVV10 was typically 30 to 50% narrower than HSE06's, which may itself be too wide."], "structure": {"cell": {"a": 4.789, "b": 7.175, "c": 8.735, "alpha": 98.31, "beta": 91.5, "gamma": 113.99}, "sites": [["Cs", "1a", 0, 0, 0], ["Au", "1f", 0.5, 0, 0.5], ["Br", "2i", 0.2064, 0.5816, 0.1046], ["Br", "2i", 0.2998, 0.2358, 0.638], ["Br", "2i", 0.347, 0.7783, 0.6983]], "relaxed_in": "r²SCAN+rVV10", "starting_structure": "a guess, made by putting other elements into another crystal's structure, and relaxing or resizing it with learned potentials"}, "values": {"refractive_index_at_long_wavelengths": 2.28, "electronic_permittivity": 5.18, "refractive_index_at_589_nm": 2.61, "refractive_index_at_589_nm_by_polarisation": {"at 49° from a": 2.33, "at 15° from b": 2.46, "at 37° from c": 2.99}, "birefringence_at_long_wavelengths": 0.468, "birefringence_at_589_nm": 0.668, "abbe_number": null, "onset_of_direct_absorption_at_1_per_μm_eV": 2.4, "onset_above_band_gap_eV": 0.3, "onset_of_direct_absorption_at_10_per_μm_eV": 2.6, "direct_absorption_at_589_nm_per_μm": 0, "efficiency_of_an_ideal_solar_cell_0.5_μm_thick_by_direct_absorption_percent": 12.7}, "ground_state": {"method": "r²SCAN+rVV10", "program": "dft", "energy_above_hull_meV_per_atom": 4, "magnetic_order": "none"}, "notes_on_the_results": {"notes": ["Every transition is moved up by 0.74 eV, which makes the least direct gap 2.28 eV, as in HSE06. The band gap in HSE06 is 2.10 eV, and without phonons nothing is absorbed between the two.", "The transition across r²SCAN+rVV10's least direct gap, at the zone-boundary point k = (0, 0.5, −0.5), is forbidden or nearly so: its Kane energy 2|p|²/m is under 0.01 eV. The first transition at that point whose mean Kane energy is 1 eV or more lies 1.18 eV higher.", "Some polarisation reaches 1 per μm at 2.37 eV, and at 2.58 eV all of them do, a spread of 0.20 eV. The first polarisation lies at 46° from a and the last at 42° from a, 88° apart.", "Up to 9 eV, the mean ε₂, smoothed by 0.1 eV, has peaks of 11 at 3.5 eV, 4.1 at 4.6 eV, 1.7 at 6.8 eV and 4.3 at 8.5 eV.", "The mean index rises by 0.5041 from 656 to 486 nm, for an Abbe number of 3.2, which doesn't count, since the crystal absorbs at or near those wavelengths.", "Sunlight (AM1.5G) offers 12.5 mA/cm² above the band gap of 2.10 eV, of which a film 500 nm thick on a mirror, with no reflection at its front, absorbs 7.7 by direct transitions. With only the radiative loss of a perfect absorber with that gap, a film's efficiency would be 12.7%.", "Spin–orbit coupling, which is left out, narrows the band gap by 0.05 eV, but hardly changes the least direct one.", "In hindsight, the test on AgO probably shows no error of HSE06's."]}, "run_times": {"this_property": ["HSE06 single point with band energies (8 atoms, 72 k-points, bands at 6 k-points): 23 s on 32 vCPUs (Intel Xeon).", "r²SCAN+rVV10 single point with independent-particle optics (8 atoms, 72 k-points, 36-point k-mesh for the optics, 82 bands, k·p interpolation between the k-points): 27 s on 4 vCPUs (AMD EPYC).", "r²SCAN+rVV10 single point with independent-particle optics (8 atoms, 72 k-points, 1 k-point for the optics, 17 empty bands): 17 s on 4 vCPUs (AMD EPYC).", "Together these used 15 vCPU-minutes."]}}